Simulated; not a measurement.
{"formula": "CaLaCuAl", "space_group": "F-43m", "property": "optical response and colour of a metal", "method": {"name": "r²SCAN", "program": "dft", "known_error": "In our tests on 21 metals, its reflectance near 633 nm missed the measured one by 4 percentage points in the median, but by 19 to 28 in copper, TiN and AuAl₂, and in an earlier test by 38 in VN."}, "notes": ["The spectrum is that of independent particles, without local fields or spin–orbit coupling. The free electrons' damping isn't calculated, but taken as 0.1 eV. The transitions between bands are smeared by 0.1 eV, and their lifetimes, which would smooth peaks and dips, are left out.", "A reflectance is a flat surface's at normal incidence, and the colour is that of its mirror reflection in daylight. They and ε are means over polarisations. The film is free-standing and has that mean ε, and the sunlight is AM1.5G. The sphere is far smaller than the wavelength, and a value for a range is a mean over photon energy.", "r²SCAN puts the filled d bands of Cu too high, so any transitions from them begin too low, in a true metal by some tenths of an eV. r²SCAN misplaces the f levels of La, so the transitions from or to them are unreliable.", "The lowest plasmon is taken as the first energy at which ε₁ rises through zero with an ε₂ under 2, or under 5 if that zero is sharp. The strongest peak of energy loss can lie far higher. Over 8 eV ε₁ often grazes zero, so the plasmon can be many eV wide, and another zero could have counted. Its energy hasn't been tested against measurement."], "structure": {"cell": {"a": 7.402}, "sites": [["Ca", "4a", 0, 0, 0], ["La", "4b", 0.5, 0.5, 0.5], ["Cu", "4c", 0.25, 0.25, 0.25], ["Al", "4d", 0.75, 0.75, 0.75]], "relaxed_in": "r²SCAN", "starting_structure": "a calculated one from the Alexandria database"}, "values": {"unscreened_plasma_energy_of_free_electrons_eV": 4.1, "lowest_plasmon_eV": 11.51, "interband_onset_eV": null, "reflectance_percent": {"450 nm": 61, "550 nm": 57, "633 nm": 53, "650 nm": 52}, "permittivity_at_633_nm": {"ε1": 1.6, "ε2": 21}, "interband_ε2": {"0.5 eV": 36, "0.75 eV": 32, "1 eV": 24, "1.25 eV": 17, "1.5 eV": 15, "2 eV": 21, "3 eV": 6.0, "5 eV": 5.8}, "colour_CIELAB": {"L*": 80, "a*": -4, "b*": -3, "C*": 5}, "sunlight_absorbed_by_an_opaque_piece_percent": 43, "daylight_through_a_10_nm_film_percent": 22, "absorption_of_a_small_sphere_in_water_um2_per_um3": {"400 to 700 nm": 23, "700 to 1350 nm": 7.5}, "mean_interband_ε2_from_800_to_2500_nm": 25}, "ground_state": {"method": "r²SCAN", "program": "dft", "energy_above_hull_meV_per_atom": 120, "magnetic_order": "none"}, "notes_on_the_results": {"notes": ["The mean ε₁ first rises through zero at 1.45 eV, but with an ε₂ of 15 that is too damped to count as a plasmon. The lowest zero that is sharp, or has little loss, is the plasmon at 11.51 eV.", "Up to 8 eV, the mean ε₂ of the transitions between bands has local peaks of 37 at 0.6 eV, 21 at 2.0 eV and 9.4 at 4.6 eV. It is already over 1 at 0.3 eV, the lowest energy that is looked at, so no onset is given. A clear window, in which it stays under 1 just above the plasmon, is looked for only where the plasmon lies under 5 eV.", "Between 0.5 and 5 eV, a small sphere of it in water absorbs with its most prominent peak at 3.08 eV, where its cross-section for each volume is 55 μm² per μm³ and ε is −2.8 + 5.9i. By 5 eV that cross-section has risen further, to 92. The sphere's plasmon needs ε₁ near −3.5 and a small ε₂."]}, "run_times": {"this_property": ["r²SCAN single point with independent-particle optics (4 atoms, 9×9×9 k-mesh, 68 bands, k·p interpolation between the k-points): 27 s on 4 vCPUs (AMD EPYC)."]}}